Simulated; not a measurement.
{"formula": "CsTlPu2Cl8", "space_group": "P2/m", "property": "magnetic ground state among collinear orders", "method": {"name": "r²SCAN+rVV10", "program": "dft", "known_error": "On compounds of Ce, Yb and the actinides in our tests, it told rightly whether a magnet has a net moment or is an antiferromagnet in 29 of 41, and gave moments to 30 of 43 that have no magnetic order."}, "notes": ["The moments are spins alone, and a site's is that within a sphere whose radius is about 0.4 of its atom's shortest bond.", "The values with spin–orbit coupling rest on a further run, with no atom moved and the spins started along c. All the others leave it out. A small change in an actinide's spin doesn't show that the coupling matters little.", "A partly filled 5f shell has several states in r²SCAN, and a calculation can end in one that is up to 0.1 eV per atom above the lowest, with another gap and another ranking of the magnetic orders.", "The moments on plutonium are the spins alone, without the orbital moment, which opposes the spin and is usually as large or larger. The real moments on plutonium, and their order, may be quite different, or they may vanish. With five 5f electrons plutonium's real moment is about 1 μB at most, and with six it is zero, so a larger spin here doesn't mean a larger real moment.", "r²SCAN puts the filled 5f levels of plutonium too high and the empty ones too low, so the real gap may be much wider than r²SCAN's, as it was by 1.5 to 2 eV in our tests of three dioxides.", "With spin–orbit coupling a gap in r²SCAN+rVV10 is usually too narrow, so it needn't be nearer the real one than the gap without."], "caution": "Some of these results are doubtful; see the notes after them.", "structure": {"cell": {"a": 5.941, "b": 8.58, "c": 7.98, "beta": 88.03}, "sites": [["Cs", "1a", 0, 0, 0], ["Tl", "1b", 0, 0.5, 0], ["Pu", "2l", 0.5, 0.2537, 0.5], ["Cl", "2m", 0.2474, 0, 0.6108], ["Cl", "2n", 0.2419, 0.5, 0.6228], ["Cl", "4o", 0.2951, 0.2647, 0.2092]], "relaxed_in": "r²SCAN+rVV10", "starting_structure": "a calculated one from the Alexandria database"}, "values": {"magnetic_order": "antiferromagnetic", "kind_of_order_is_decided_in_this_method": true, "net_moment_μB_per_formula_unit": 0.0, "site_moments_μB": {"Pu": [4.68, -4.68]}, "with_spin_orbit": {"sizes_of_spin_moments_μB": {"Pu": 4.51}}, "without_it_on_the_same_k_points": {"sizes_of_spin_moments_μB": {"Pu": 4.68}}, "list_of_orders": [{"order": "spins opposed in all of the Pu–Pu pairs at 4.23 Å, all at 4.35 Å, all at 5.94 Å and all at 7.98 Å", "energy_meV_per_magnetic_atom": -1.4}, {"order": "spins opposed in all of the Pu–Pu pairs at 4.23 Å, all at 4.35 Å, all at 5.94 Å and none at 7.98 Å", "energy_meV_per_magnetic_atom": -1.4}, {"order": "the ground state's order (spins opposed in all of the Pu–Pu pairs at 4.23 Å, all at 4.35 Å, none at 5.94 Å and none at 7.98 Å)", "energy_meV_per_magnetic_atom": -1.4}, {"order": "spins opposed in all of the Pu–Pu pairs at 4.23 Å, all at 4.35 Å, none at 5.94 Å and all at 7.98 Å", "energy_meV_per_magnetic_atom": -1.3}, {"order": "parallel spins", "energy_meV_per_magnetic_atom": 0}]}, "ground_state": {"method": "r²SCAN+rVV10", "program": "dft", "energy_above_hull_meV_per_atom": 104}, "notes_on_the_results": {"notes": ["By their coarse meshes of k-points, the list's energies can be several meV off.", "Spins are opposed in all of the Pu–Pu pairs at 4.23 Å and in all at 4.35 Å. The spins form alternating (010) layers, 4.4 Å apart.", "This is the lowest state found from 21 collinear starts. The list's distances and energies, per Pu, are from rougher runs with fewer k-points, on the structure relaxed from parallel spins. With the full k-points, and relaxed only where that promised a gain, this state lies 1.3 meV per Pu below parallel spins. Relaxing this order promised next to no gain, so its structure is the one to which the parallel start relaxed. The order that is lowest in the list has no final run to set against this one, so the pattern of the opposed spins is in doubt. The list leaves out further states, from −0.8 up.", "A run with spin–orbit coupling can settle in several states, so it was started both afresh and from the saved density of a run without the coupling. The start from the density gives the values with the coupling, since it ended 38 meV per Pu atom below the fresh start, which had a gap of 0.88 eV. These starts can't rule out a still lower state. Each run that read the density was on the DFT code, and its time includes a repeat of the run that saved it."]}}